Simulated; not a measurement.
{"formula": "Pd2Au3Al2", "space_group": "C2/m", "property": "Mössbauer parameters", "of": {"nucleus": "197Au"}, "method": {"name": "r²SCAN", "program": "dft", "known_error": "Those of linear gold(I) were 11 to 38% too small, and those of square-planar gold(III) up to 1.9 mm/s off, most of all where the measured one is near zero."}, "notes": ["Spin–orbit coupling is left out, which can move the gradients at and beside Au. In our tests it moved some heavy elements' by next to nothing, and Bi's in Bi₂Se₃ by over half."], "values": {"sites": {"Au1": {"isomer_shift_mm_per_s": null, "quadrupole_splitting_mm_per_s": 2.16, "Vzz_1e21_V_per_m2": 19.9, "asymmetry": 0.34, "Vzz_axis": "at 50° to its shortest bond (to Al)"}, "Au2": {"isomer_shift_mm_per_s": null, "quadrupole_splitting_mm_per_s": -0.83, "Vzz_1e21_V_per_m2": -7.81, "asymmetry": 0.17, "Vzz_axis": "along its bonds to Au and Pd"}}}, "structure": {"cell": {"a": 8.562, "b": 4.047, "c": 6.533, "beta": 102.38}, "sites": [["Pd", "4i", 0.4029, 0, 0.2381], ["Au", "2a", 0, 0, 0], ["Au", "4i", 0.1382, 0, 0.4334], ["Al", "4i", 0.2933, 0, 0.8326]], "relaxed_in": "r²SCAN", "starting_structure": "a calculated one from the Alexandria database"}, "ground_state": {"method": "r²SCAN", "program": "dft", "energy_above_hull_meV_per_atom": 50, "magnetic_order": "none"}, "notes_on_the_results": {"notes": ["The parameters are for atoms at rest. Velocities are for the γ ray of 77.3 keV. The splitting has the sign of eQVzz, for the ground level's tabulated quadrupole moment Q of +547 mb (Stone, IAEA, INDC(NDS)-0833, 2021). A site's number counts its element's sites in the structure's order.", "At Au1 the isomer shift comes out as +1.57 mm/s.", "At Au2 the isomer shift comes out as +1.03 mm/s.", "By Löwdin's projections in the DFT code, Au1's d orbitals hold 9.63 electrons, and dxy + dx²−y² − (dxz + dyz)/2 − dz² is +0.01, with z along the axis of Vzz; Au2's d orbitals hold 9.68 electrons, and dxy + dx²−y² − (dxz + dyz)/2 − dz² is −0.02, with z along the axis of Vzz. These counts move charge from anions to cations, so they compare only between sites with like neighbours, and to about 0.03 electron. A positive imbalance makes Vzz more positive, but uneven p orbitals, which aren't counted, often outweigh it.", "The isomer shift is against a source in Pt, from the density at the nucleus by a straight line that is fitted to the measured shifts of 12 sites. It misses those by nearly a fifth of their range, so the shift isn't given as a value."]}, "run_times": {"this_property": ["r²SCAN single point with electric field gradients (7 atoms, 3,750 k-points): 59 s on 16 vCPUs (Intel Xeon).", "r²SCAN single point with electric field gradients on a coarser k-mesh as a check (7 atoms, 1,728 k-points): 63 s on 4 vCPUs (Intel Xeon).", "r²SCAN single point (7 atoms, 810 k-points): 10 s on 16 vCPUs (AMD EPYC).", "Together these used 23 vCPU-minutes."]}}